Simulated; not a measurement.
{"formula": "TaCr4Ga", "space_group": "F-43m", "property": "magnetic ground state among collinear orders", "method": {"name": "r²SCAN", "program": "dft", "known_error": "On metals of V to Ni other than oxides and halides in our tests, it told rightly whether a magnet has a net moment or is an antiferromagnet in 82 of 96, made strong magnets' net moments 14% too large on average, and gave moments to 13 of 22 that have no magnetic order. Its competing phases and elements may have used any of our builds. Put on one zero, their energies agreed within 0.13 meV per atom in nine of ten, but about one magnetic run in fifty ended in another state."}, "notes": ["The values leave out spin–orbit coupling.", "r²SCAN puts the magnetic metals Cr, Fe and Co too low in energy beside many of their compounds, so one that has been made can seem unstable, most of all where that element is among its competing phases."], "values": {"magnetic_order": "none", "kind_of_order_is_decided_in_this_method": true, "net_moment_μB_per_formula_unit": 0.0}, "structure": {"cell": {"a": 6.788}, "sites": [["Ta", "4a", 0, 0, 0], ["Cr", "16e", 0.6236, 0.6236, 0.6236], ["Ga", "4c", 0.25, 0.25, 0.25]], "relaxed_in": "r²SCAN", "starting_structure": "a calculated one from the Alexandria database"}, "ground_state": {"method": "r²SCAN", "program": "dft", "energy_above_hull_meV_per_atom": 279}, "notes_on_the_results": {"notes": ["No lower state came from starting with parallel or opposed spins."]}}